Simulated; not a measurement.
{"series": "A molecule breaks one of a surface atom's bonds (the etchant: HF; the proton's relay: none; the surface: Ge(111), with one H on each top Ge atom; the site: 1; the bond: to *Ge (a back bond); the atom's bonds to the solid: 1; the added atom: Si)", "what_changes": "the atom's end groups", "about": "These values are gathered from the members' own records, and the series may have further members that aren't given here. A pair of members is compared in the methods that have both. The methods disagree on it if two put it in opposite orders, each by more than any stated margin, and it's otherwise too close to tell if one is within that margin. Signs are counted likewise. A percentage is null where the mean size is within the margin. Agreement between methods doesn't show that they're right.", "quantities": [{"quantity": "the barrier from the lowest earlier minimum on the surface to the saddle, in eV", "methods_and_checks": ["Plane-wave PAW DFT on slabs in VASP 6.6.1, with no zero-point terms. A learned potential proposed the structures, r²SCAN+rVV10 converged them, and any other method is a single point on those. Where 17 saddles from the same search were set against experiments, mostly for small molecules on silicon and metals, r²SCAN+rVV10's energy from the gas was off by 0.38 eV on average (70% of their mean size), and too low in 16. Against seven measured activation energies of eliminations from silanes, halodisilanes and germanes in the gas, r²SCAN+rVV10 with zero-point terms was off by 0.18 eV on average (8%), and missed our mark on the changes between like reactions (0.28 eV off, or about 100% of their mean size). On those molecules ωB97M-V (7%) and CCSD(T) (5%) met our marks. The highest step of one atom's removal didn't predict the measured activation energies of eight whole etches of Si and SiO₂, and missed our mark. Three of those, all by halogens or their atoms, had a stage for which no path to a stable product was found, and the other five were off by 0.8 eV on average (about 80%). These checks, and any counts of repeated searches, are from calculations in our DFT code, another code. The quickest 26 of 28 steps that were searched afresh in both codes had the same sort of outcome, though in one a search found only a part of the path. Their r²SCAN+rVV10 barriers and other energies differed by a mean 0.018 eV (under 2%), and by at most 0.05 eV but for two reaction energies (0.13 and 0.28 eV), whose searches probably found different products. The other 2 weren't compared. RPBE has no dispersion term, so can put a state that dispersion binds, as it does a large adsorbed molecule, far too high. The methods' agreement is therefore also counted without it. A value “on a cluster” is a hybrid's on the slab, corrected to the named method on a cluster that is cut from it, and so isn't independent of that hybrid's."], "members": [{"r²SCAN+rVV10": 1.5, "HSE06-D3(BJ)": 1.7, "rev-vdW-DF2": 1.47, "RPBE": 1.6, "ωB97M-V on a cluster": 1.74}, {"r²SCAN+rVV10": 1.84, "HSE06-D3(BJ)": 2.07, "rev-vdW-DF2": 1.77, "RPBE": 1.87, "ωB97M-V on a cluster": 2.11}, {"r²SCAN+rVV10": 1.76, "HSE06-D3(BJ)": 1.98, "rev-vdW-DF2": 1.7, "RPBE": 1.82, "ωB97M-V on a cluster": 2.02}, {"r²SCAN+rVV10": 1.38, "HSE06-D3(BJ)": 1.59, "rev-vdW-DF2": 1.38, "RPBE": 1.54, "ωB97M-V on a cluster": 1.64}, {"r²SCAN+rVV10": 1.44, "CCSD(T) on a cluster": 1.75, "HSE06-D3(BJ)": 1.6, "rev-vdW-DF2": 1.35, "RPBE": 1.37, "ωB97M-V on a cluster": 1.63}, {"r²SCAN+rVV10": 1.47, "HSE06-D3(BJ)": 1.66, "rev-vdW-DF2": 1.44, "RPBE": 1.54, "ωB97M-V on a cluster": 1.7}, {"r²SCAN+rVV10": 1.28, "CCSD(T) on a cluster": 1.67, "HSE06-D3(BJ)": 1.48, "rev-vdW-DF2": 1.26, "RPBE": 1.41, "ωB97M-V on a cluster": 1.51}, {"r²SCAN+rVV10": 1.48, "CCSD(T) on a cluster": 1.8, "HSE06-D3(BJ)": 1.65, "rev-vdW-DF2": 1.45, "RPBE": 1.57, "ωB97M-V on a cluster": 1.68}, {"r²SCAN+rVV10": 1.48, "CCSD(T) on a cluster": 1.81, "HSE06-D3(BJ)": 1.65, "rev-vdW-DF2": 1.44, "RPBE": 1.57, "ωB97M-V on a cluster": 1.68}, {"r²SCAN+rVV10": 1.32, "CCSD(T) on a cluster": 1.71, "HSE06-D3(BJ)": 1.51, "rev-vdW-DF2": 1.26, "RPBE": 1.41, "ωB97M-V on a cluster": 1.53}, {"r²SCAN+rVV10": 1.45, "CCSD(T) on a cluster": 1.78, "HSE06-D3(BJ)": 1.59, "rev-vdW-DF2": 1.39, "RPBE": 1.52, "ωB97M-V on a cluster": 1.65}, {"note": "Its own record lists a doubt.", "r²SCAN+rVV10": 1.89, "HSE06-D3(BJ)": 2.15, "rev-vdW-DF2": 1.8, "RPBE": 1.87, "ωB97M-V on a cluster": 2.19}]}, {"quantity": "the largest rise on the whole way from the reactants to the products, any desorption included, in eV", "methods_and_checks": ["Plane-wave PAW DFT on slabs in VASP 6.6.1, with no zero-point terms. A learned potential proposed the structures, r²SCAN+rVV10 converged them, and any other method is a single point on those. Where 17 saddles from the same search were set against experiments, mostly for small molecules on silicon and metals, r²SCAN+rVV10's energy from the gas was off by 0.38 eV on average (70% of their mean size), and too low in 16. Against seven measured activation energies of eliminations from silanes, halodisilanes and germanes in the gas, r²SCAN+rVV10 with zero-point terms was off by 0.18 eV on average (8%), and missed our mark on the changes between like reactions (0.28 eV off, or about 100% of their mean size). On those molecules ωB97M-V (7%) and CCSD(T) (5%) met our marks. The highest step of one atom's removal didn't predict the measured activation energies of eight whole etches of Si and SiO₂, and missed our mark. Three of those, all by halogens or their atoms, had a stage for which no path to a stable product was found, and the other five were off by 0.8 eV on average (about 80%). These checks, and any counts of repeated searches, are from calculations in our DFT code, another code. The quickest 26 of 28 steps that were searched afresh in both codes had the same sort of outcome, though in one a search found only a part of the path. Their r²SCAN+rVV10 barriers and other energies differed by a mean 0.018 eV (under 2%), and by at most 0.05 eV but for two reaction energies (0.13 and 0.28 eV), whose searches probably found different products. The other 2 weren't compared. RPBE has no dispersion term, so can put a state that dispersion binds, as it does a large adsorbed molecule, far too high. The methods' agreement is therefore also counted without it. A value “on a cluster” is a hybrid's on the slab, corrected to the named method on a cluster that is cut from it, and so isn't independent of that hybrid's."], "members": [{"r²SCAN+rVV10": 1.5, "HSE06-D3(BJ)": 1.7, "rev-vdW-DF2": 1.47, "RPBE": 1.6, "ωB97M-V on a cluster": 1.74}, {"r²SCAN+rVV10": 1.84, "HSE06-D3(BJ)": 2.07, "rev-vdW-DF2": 1.77, "RPBE": 1.87, "ωB97M-V on a cluster": 2.11}, {"r²SCAN+rVV10": 1.76, "HSE06-D3(BJ)": 1.98, "rev-vdW-DF2": 1.7, "RPBE": 1.82, "ωB97M-V on a cluster": 2.02}, {"r²SCAN+rVV10": 1.38, "HSE06-D3(BJ)": 1.59, "rev-vdW-DF2": 1.38, "RPBE": 1.54, "ωB97M-V on a cluster": 1.64}, {"r²SCAN+rVV10": 1.44, "CCSD(T) on a cluster": 1.75, "HSE06-D3(BJ)": 1.6, "rev-vdW-DF2": 1.35, "RPBE": 1.37, "ωB97M-V on a cluster": 1.63}, {"r²SCAN+rVV10": 1.47, "HSE06-D3(BJ)": 1.66, "rev-vdW-DF2": 1.44, "RPBE": 1.54, "ωB97M-V on a cluster": 1.7}, {"r²SCAN+rVV10": 1.28, "CCSD(T) on a cluster": 1.67, "HSE06-D3(BJ)": 1.48, "rev-vdW-DF2": 1.26, "RPBE": 1.41, "ωB97M-V on a cluster": 1.51}, {"r²SCAN+rVV10": 1.48, "CCSD(T) on a cluster": 1.8, "HSE06-D3(BJ)": 1.65, "rev-vdW-DF2": 1.45, "RPBE": 1.57, "ωB97M-V on a cluster": 1.68}, {"r²SCAN+rVV10": 1.48, "CCSD(T) on a cluster": 1.81, "HSE06-D3(BJ)": 1.65, "rev-vdW-DF2": 1.44, "RPBE": 1.57, "ωB97M-V on a cluster": 1.68}, {"r²SCAN+rVV10": 1.32, "CCSD(T) on a cluster": 1.71, "HSE06-D3(BJ)": 1.51, "rev-vdW-DF2": 1.26, "RPBE": 1.41, "ωB97M-V on a cluster": 1.53}, {"r²SCAN+rVV10": 1.45, "CCSD(T) on a cluster": 1.78, "HSE06-D3(BJ)": 1.59, "rev-vdW-DF2": 1.39, "RPBE": 1.52, "ωB97M-V on a cluster": 1.65}, {"note": "Its own record lists a doubt.", "r²SCAN+rVV10": 1.89, "HSE06-D3(BJ)": 2.15, "rev-vdW-DF2": 1.8, "RPBE": 1.87, "ωB97M-V on a cluster": 2.19}]}, {"quantity": "the saddle's energy from the gas, in eV", "methods_and_checks": ["Plane-wave PAW DFT on slabs in VASP 6.6.1, with no zero-point terms. A learned potential proposed the structures, r²SCAN+rVV10 converged them, and any other method is a single point on those. Where 17 saddles from the same search were set against experiments, mostly for small molecules on silicon and metals, r²SCAN+rVV10's energy from the gas was off by 0.38 eV on average (70% of their mean size), and too low in 16. Against seven measured activation energies of eliminations from silanes, halodisilanes and germanes in the gas, r²SCAN+rVV10 with zero-point terms was off by 0.18 eV on average (8%), and missed our mark on the changes between like reactions (0.28 eV off, or about 100% of their mean size). On those molecules ωB97M-V (7%) and CCSD(T) (5%) met our marks. The highest step of one atom's removal didn't predict the measured activation energies of eight whole etches of Si and SiO₂, and missed our mark. Three of those, all by halogens or their atoms, had a stage for which no path to a stable product was found, and the other five were off by 0.8 eV on average (about 80%). These checks, and any counts of repeated searches, are from calculations in our DFT code, another code. The quickest 26 of 28 steps that were searched afresh in both codes had the same sort of outcome, though in one a search found only a part of the path. Their r²SCAN+rVV10 barriers and other energies differed by a mean 0.018 eV (under 2%), and by at most 0.05 eV but for two reaction energies (0.13 and 0.28 eV), whose searches probably found different products. The other 2 weren't compared. RPBE has no dispersion term, so can put a state that dispersion binds, as it does a large adsorbed molecule, far too high. The methods' agreement is therefore also counted without it. A value “on a cluster” is a hybrid's on the slab, corrected to the named method on a cluster that is cut from it, and so isn't independent of that hybrid's."], "members": [{"r²SCAN+rVV10": 0.96, "HSE06-D3(BJ)": 1.21, "rev-vdW-DF2": 0.98, "RPBE": 1.35, "ωB97M-V on a cluster": 1.26}, {"r²SCAN+rVV10": 1.6, "HSE06-D3(BJ)": 1.87, "rev-vdW-DF2": 1.56, "RPBE": 1.86, "ωB97M-V on a cluster": 1.92}, {"r²SCAN+rVV10": 1.53, "HSE06-D3(BJ)": 1.79, "rev-vdW-DF2": 1.5, "RPBE": 1.82, "ωB97M-V on a cluster": 1.84}, {"r²SCAN+rVV10": 1.13, "HSE06-D3(BJ)": 1.38, "rev-vdW-DF2": 1.19, "RPBE": 1.57, "ωB97M-V on a cluster": 1.44}, {"r²SCAN+rVV10": 0.94, "CCSD(T) on a cluster": 1.35, "HSE06-D3(BJ)": 1.16, "rev-vdW-DF2": 0.9, "RPBE": 1.16, "ωB97M-V on a cluster": 1.2}, {"r²SCAN+rVV10": 1.24, "HSE06-D3(BJ)": 1.46, "rev-vdW-DF2": 1.23, "RPBE": 1.52, "ωB97M-V on a cluster": 1.51}, {"r²SCAN+rVV10": 1.01, "CCSD(T) on a cluster": 1.46, "HSE06-D3(BJ)": 1.25, "rev-vdW-DF2": 1.03, "RPBE": 1.4, "ωB97M-V on a cluster": 1.29}, {"r²SCAN+rVV10": 1.06, "CCSD(T) on a cluster": 1.44, "HSE06-D3(BJ)": 1.25, "rev-vdW-DF2": 1.06, "RPBE": 1.38, "ωB97M-V on a cluster": 1.3}, {"r²SCAN+rVV10": 1.23, "CCSD(T) on a cluster": 1.63, "HSE06-D3(BJ)": 1.43, "rev-vdW-DF2": 1.21, "RPBE": 1.52, "ωB97M-V on a cluster": 1.48}, {"r²SCAN+rVV10": 1.0, "CCSD(T) on a cluster": 1.44, "HSE06-D3(BJ)": 1.23, "rev-vdW-DF2": 0.99, "RPBE": 1.36, "ωB97M-V on a cluster": 1.26}, {"r²SCAN+rVV10": 1.27, "CCSD(T) on a cluster": 1.64, "HSE06-D3(BJ)": 1.45, "rev-vdW-DF2": 1.22, "RPBE": 1.54, "ωB97M-V on a cluster": 1.5}, {"note": "Its own record lists a doubt.", "r²SCAN+rVV10": 1.64, "HSE06-D3(BJ)": 1.94, "rev-vdW-DF2": 1.59, "RPBE": 1.85, "ωB97M-V on a cluster": 2.0}]}, {"quantity": "the adsorption energy, in eV", "methods_and_checks": ["Plane-wave PAW DFT on slabs in VASP 6.6.1, with no zero-point terms. A learned potential proposed the structures, r²SCAN+rVV10 converged them, and any other method is a single point on those. Where 17 saddles from the same search were set against experiments, mostly for small molecules on silicon and metals, r²SCAN+rVV10's energy from the gas was off by 0.38 eV on average (70% of their mean size), and too low in 16. Against seven measured activation energies of eliminations from silanes, halodisilanes and germanes in the gas, r²SCAN+rVV10 with zero-point terms was off by 0.18 eV on average (8%), and missed our mark on the changes between like reactions (0.28 eV off, or about 100% of their mean size). On those molecules ωB97M-V (7%) and CCSD(T) (5%) met our marks. The highest step of one atom's removal didn't predict the measured activation energies of eight whole etches of Si and SiO₂, and missed our mark. Three of those, all by halogens or their atoms, had a stage for which no path to a stable product was found, and the other five were off by 0.8 eV on average (about 80%). These checks, and any counts of repeated searches, are from calculations in our DFT code, another code. The quickest 26 of 28 steps that were searched afresh in both codes had the same sort of outcome, though in one a search found only a part of the path. Their r²SCAN+rVV10 barriers and other energies differed by a mean 0.018 eV (under 2%), and by at most 0.05 eV but for two reaction energies (0.13 and 0.28 eV), whose searches probably found different products. The other 2 weren't compared. RPBE has no dispersion term, so can put a state that dispersion binds, as it does a large adsorbed molecule, far too high. The methods' agreement is therefore also counted without it. A value “on a cluster” is a hybrid's on the slab, corrected to the named method on a cluster that is cut from it, and so isn't independent of that hybrid's."], "members": [{"r²SCAN+rVV10": -0.54, "HSE06-D3(BJ)": -0.49, "rev-vdW-DF2": -0.5, "RPBE": -0.25, "ωB97M-V on a cluster": -0.48}, {"r²SCAN+rVV10": -0.24, "HSE06-D3(BJ)": -0.2, "rev-vdW-DF2": -0.2, "RPBE": 0.0, "ωB97M-V on a cluster": -0.19}, {"r²SCAN+rVV10": -0.22, "HSE06-D3(BJ)": -0.19, "rev-vdW-DF2": -0.19, "RPBE": 0.0, "ωB97M-V on a cluster": -0.18}, {"r²SCAN+rVV10": -0.25, "HSE06-D3(BJ)": -0.21, "rev-vdW-DF2": -0.2, "RPBE": 0.03, "ωB97M-V on a cluster": -0.21}, {"r²SCAN+rVV10": -0.5, "CCSD(T) on a cluster": -0.4, "HSE06-D3(BJ)": -0.44, "rev-vdW-DF2": -0.45, "RPBE": -0.21, "ωB97M-V on a cluster": -0.43}, {"r²SCAN+rVV10": -0.23, "HSE06-D3(BJ)": -0.2, "rev-vdW-DF2": -0.21, "RPBE": -0.02, "ωB97M-V on a cluster": -0.19}, {"r²SCAN+rVV10": -0.27, "CCSD(T) on a cluster": -0.21, "HSE06-D3(BJ)": -0.23, "rev-vdW-DF2": -0.23, "RPBE": -0.01, "ωB97M-V on a cluster": -0.22}, {"r²SCAN+rVV10": -0.43, "CCSD(T) on a cluster": -0.36, "HSE06-D3(BJ)": -0.4, "rev-vdW-DF2": -0.4, "RPBE": -0.19, "ωB97M-V on a cluster": -0.38}, {"r²SCAN+rVV10": -0.25, "CCSD(T) on a cluster": -0.18, "HSE06-D3(BJ)": -0.22, "rev-vdW-DF2": -0.23, "RPBE": -0.04, "ωB97M-V on a cluster": -0.2}, {"r²SCAN+rVV10": -0.32, "CCSD(T) on a cluster": -0.26, "HSE06-D3(BJ)": -0.28, "rev-vdW-DF2": -0.27, "RPBE": -0.05, "ωB97M-V on a cluster": -0.27}, {"r²SCAN+rVV10": -0.18, "CCSD(T) on a cluster": -0.13, "HSE06-D3(BJ)": -0.15, "rev-vdW-DF2": -0.17, "RPBE": 0.02, "ωB97M-V on a cluster": -0.15}, {"note": "Its own record lists a doubt.", "r²SCAN+rVV10": -0.25, "HSE06-D3(BJ)": -0.21, "rev-vdW-DF2": -0.22, "RPBE": -0.02, "ωB97M-V on a cluster": -0.19}]}, {"quantity": "the reaction energy, in eV", "methods_and_checks": ["Plane-wave PAW DFT on slabs in VASP 6.6.1, with no zero-point terms. A learned potential proposed the structures, r²SCAN+rVV10 converged them, and any other method is a single point on those. Where 17 saddles from the same search were set against experiments, mostly for small molecules on silicon and metals, r²SCAN+rVV10's energy from the gas was off by 0.38 eV on average (70% of their mean size), and too low in 16. Against seven measured activation energies of eliminations from silanes, halodisilanes and germanes in the gas, r²SCAN+rVV10 with zero-point terms was off by 0.18 eV on average (8%), and missed our mark on the changes between like reactions (0.28 eV off, or about 100% of their mean size). On those molecules ωB97M-V (7%) and CCSD(T) (5%) met our marks. The highest step of one atom's removal didn't predict the measured activation energies of eight whole etches of Si and SiO₂, and missed our mark. Three of those, all by halogens or their atoms, had a stage for which no path to a stable product was found, and the other five were off by 0.8 eV on average (about 80%). These checks, and any counts of repeated searches, are from calculations in our DFT code, another code. The quickest 26 of 28 steps that were searched afresh in both codes had the same sort of outcome, though in one a search found only a part of the path. Their r²SCAN+rVV10 barriers and other energies differed by a mean 0.018 eV (under 2%), and by at most 0.05 eV but for two reaction energies (0.13 and 0.28 eV), whose searches probably found different products. The other 2 weren't compared. RPBE has no dispersion term, so can put a state that dispersion binds, as it does a large adsorbed molecule, far too high. The methods' agreement is therefore also counted without it. A value “on a cluster” is a hybrid's on the slab, corrected to the named method on a cluster that is cut from it, and so isn't independent of that hybrid's."], "members": [{"r²SCAN+rVV10": -1.15, "HSE06-D3(BJ)": -0.89, "rev-vdW-DF2": -0.97, "RPBE": -1.34, "ωB97M-V on a cluster": -1.08}, {"r²SCAN+rVV10": -0.74, "HSE06-D3(BJ)": -0.25, "rev-vdW-DF2": -0.51, "RPBE": -1.24, "ωB97M-V on a cluster": -0.54}, {"r²SCAN+rVV10": -0.86, "HSE06-D3(BJ)": -0.46, "rev-vdW-DF2": -0.65, "RPBE": -1.25, "ωB97M-V on a cluster": -0.72}, {"r²SCAN+rVV10": -1.13, "HSE06-D3(BJ)": -0.87, "rev-vdW-DF2": -0.93, "RPBE": -1.13, "ωB97M-V on a cluster": -1.04}, {"r²SCAN+rVV10": -1.24, "CCSD(T) on a cluster": -1.2, "HSE06-D3(BJ)": -0.99, "rev-vdW-DF2": -1.08, "RPBE": -1.39, "ωB97M-V on a cluster": -1.21}, {"r²SCAN+rVV10": -0.98, "HSE06-D3(BJ)": -0.62, "rev-vdW-DF2": -0.8, "RPBE": -1.25, "ωB97M-V on a cluster": -0.87}, {"r²SCAN+rVV10": -1.3, "CCSD(T) on a cluster": -1.28, "HSE06-D3(BJ)": -1.05, "rev-vdW-DF2": -1.13, "RPBE": -1.34, "ωB97M-V on a cluster": -1.24}, {"r²SCAN+rVV10": -1.13, "CCSD(T) on a cluster": -1.09, "HSE06-D3(BJ)": -0.88, "rev-vdW-DF2": -1.0, "RPBE": -1.25, "ωB97M-V on a cluster": -1.1}, {"r²SCAN+rVV10": -0.96, "CCSD(T) on a cluster": -0.88, "HSE06-D3(BJ)": -0.66, "rev-vdW-DF2": -0.82, "RPBE": -1.12, "ωB97M-V on a cluster": -0.89}, {"r²SCAN+rVV10": -1.17, "CCSD(T) on a cluster": -1.15, "HSE06-D3(BJ)": -0.92, "rev-vdW-DF2": -1.03, "RPBE": -1.22, "ωB97M-V on a cluster": -1.14}, {"r²SCAN+rVV10": -0.84, "CCSD(T) on a cluster": -0.8, "HSE06-D3(BJ)": -0.59, "rev-vdW-DF2": -0.73, "RPBE": -0.92, "ωB97M-V on a cluster": -0.81}, {"note": "Its own record lists a doubt.", "r²SCAN+rVV10": -0.67, "HSE06-D3(BJ)": -0.05, "rev-vdW-DF2": -0.42, "RPBE": -1.32, "ωB97M-V on a cluster": -0.38}]}]}